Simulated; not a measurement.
{"formula": "K2NaPuF6", "space_group": "P2_1/c", "property": "electric field gradients and quadrupole couplings", "method": {"name": "r²SCAN+U (U = 1 eV on Pu)", "program": "dft", "known_error": "In our tests on 74 crystals, none a known magnet or with a U, 83 quadrupole couplings lay typically 10% from the measured ones, but small ones can be far off, and in four salts with nearly degenerate d orbitals Fe's Mössbauer splittings were mostly 1.6 to 3 times too large."}, "notes": ["The gradients are for atoms at rest. Vzz is the tensor's principal value of largest size. A coupling is the size of eQVzz/h, for the isotope's tabulated quadrupole moment Q (Stone, IAEA, INDC(NDS)-0833, 2021). A site's number counts its element's sites in the structure's order.", "Spin–orbit coupling is left out, which can move the gradients at and beside Pu. In our tests it moved some heavy elements' by next to nothing, and Bi's in Bi₂Se₃ by over half.", "The gradients are those of the magnetic state, whose order, uneven filling of the orbitals or slight distortion can give a site a gradient or an asymmetry that the structure's symmetry forbids. Where it makes a site's atoms differ, the largest is given. An NQR line leaves out the hyperfine field of that order, which would split it.", "The remaining notes are on the crystal's structure and ground state.", "With spin–orbit coupling a gap in r²SCAN+U is usually too narrow, so it needn't be nearer the real one than the gap without.", "r²SCAN+U can choose the wrong magnetic order, or give one to a crystal that really has none."], "caution": "The crystal's structure or ground state is in some doubt; see the notes after the results.", "structure": {"cell": {"a": 6.209, "b": 6.322, "c": 10.574, "beta": 123.73}, "sites": [["K", "4e", 0.2241, 0.0491, 0.7443], ["Na", "2a", 0, 0, 0], ["Pu", "2d", 0.5, 0, 0.5], ["F", "4e", 0.153, 0.2082, 0.4464], ["F", "4e", 0.2347, 0.7164, 0.4418], ["F", "4e", 0.3511, 0.0399, 0.2504]], "relaxed_in": "r²SCAN+U (U = 1 eV on Pu)", "starting_structure": "a calculated one from the Alexandria database"}, "values": {"sites": {"K": {"Vzz_1e21_V_per_m2": -1.34, "asymmetry": 0.69, "isotope": "39K", "quadrupole_coupling_size_MHz": 1.96, "highest_NQR_line_MHz": 1.05}, "Na": {"Vzz_1e21_V_per_m2": -0.31, "asymmetry": 0.28, "Vzz_axis": "at 16° to its shortest bond (to F)", "isotope": "23Na", "quadrupole_coupling_size_MHz": 0.77, "highest_NQR_line_MHz": 0.39}, "Pu": {"Vzz_1e21_V_per_m2": null}, "F1": {"Vzz_1e21_V_per_m2": -0.81, "asymmetry": 0.5}, "F2": {"Vzz_1e21_V_per_m2": 1.57, "asymmetry": 0.32}, "F3": {"Vzz_1e21_V_per_m2": 1.5, "asymmetry": 0.1}}}, "ground_state": {"method": "r²SCAN+U", "program": "dft", "energy_above_hull_meV_per_atom": 50, "magnetic_order": "ferromagnetic", "kind_of_order_is_decided_in_this_method": false}, "notes_on_the_results": {"notes": ["In 10²¹ V/m², Vzz comes out as +16.7 (asymmetry 0.49) at Pu. That isn't given as a value, since the f shell may be partly filled, and this calculation can't be relied on for which of its orbitals are filled.", "The remaining notes are on the crystal's structure and ground state.", "The ground state's moments on plutonium are the spins alone, without the orbital moments that spin–orbit coupling brings. The real moments on plutonium, and their order, may be quite different, or they may vanish.", "The magnetic order is undecided, since the lowest states are too close to rank with confidence.", "The electrons with a U may settle in several states, and this is the lowest that a search found in this cell."]}, "run_times": {"this_property": ["r²SCAN+U single point with electric field gradients (20 atoms, 120 k-points, spin-polarised): 75 s on 16 vCPUs (Intel Xeon)."]}}